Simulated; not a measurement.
{"material": "TiAl on GaSb(001)", "family": "semiconductors under one contact", "design": {"semiconductor": "GaSb", "face": "(001)", "contact": "TiAl"}, "name": "TiAl on GaSb(001)", "semiconductor": "GaSb", "semiconductor_face": "(001)", "contact": "TiAl", "contact_structure": "L1₀", "contact_space_group": "P4/mmm", "spin": "none, so any magnetic order is left out", "terminating_element": null, "segregated_element": null, "method": "Periodic cells of alternating semiconductor and contact, each with two interfaces and its own orientation of the contact, which takes the strain. The learned potential PET-MAD chose each cell's endings and arrangement. Our DFT code then relaxed all but the semiconductor's middle in r²SCAN (PAW, 480 eV). A barrier joins r²SCAN's Fermi level to the bulk's HSE06 band edges through the electrostatic potential in that middle, with spin–orbit coupling in the valence edge. It and the interface energy are means of the cell's two interfaces. The interface energy is against the bulk semiconductor and the strained contact, whose strain energy is the learned potential's, at the chemical potentials given, which are in the middle of any range that is left free, and against the pure element for any added atoms. That with no reservoir has each cell at the potentials that favour it least, of those that the two crystals allow. A relaxation has settled once its forces are under 0.12 eV/Å and the next step promises under 0.03 eV, or once they are under 0.35 eV/Å and two steps have gained under 0.03 eV.", "check_against_measurements": {"summary": "The calculated electron barriers were compared with 84 published values, for cleanly laid metals and a few silicides on 16 semiconductors, and their difference between two semiconductors under one contact was 0.42 eV off (root mean square), or 0.38 eV without two partly finished cases. Diamond, SiC, GaN and ZnO were then set aside, as their barriers had been 0.6 to 1.2 eV off in separate checks of changing the contact, and on the other eleven it was 0.30 eV off, against 0.58 eV for predicting none, with barriers that were 0.16 eV too low on average, and nearly 0.4 eV on ZnS, ZnTe and CdTe. The difference between two contacts on one III–V crystal was worse than predicting none, and so was that between two nitrides or other such compounds on Si or Ge. On Ge, counting a later comparison, six of the seven contacts that were calculated under 0.35 eV measure 0.49 to 0.60. The ordered alloys, InAs, GaSb, AlSb, AlP, BP, BAs, BeTe, CdSe, the polar faces of CdS, compound contacts on any of these but Si and Ge, hole barriers, interface energies and the effect of changing the face are unchecked.", "properties": {"electron barrier": {"bar": "missed, with an error in a change of 0.42 eV, against a bar of 0.40 and 1.50 for predicting no change, once two partly finished cases are counted", "least_change_taken_as_resolved": "0.45 eV"}}, "failed": {"a barrier's change between two contacts on one III–V crystal": "an error in a change of 0.22 eV, against a bar of 0.40 and 0.17 for predicting no change", "a barrier's change between two nitrides or other such compounds on Si or Ge": "an error in a change of 0.36 eV, against a bar of 0.40 and 0.26 for predicting no change"}}, "notes": ["every interface is clean and at 0 K; the search lets the outer 3 to 4 Å of each crystal mix, which for a reactive metal can take up most or all of the contact, as that may be only 11 Å thick", "the search is short and can miss the lowest arrangement, and the barriers have no image lowering or band bending", "the k-mesh is shifted to leave out the zone's centre, so states at a band's very edge aren't sampled; a negative barrier means that the Fermi level lies in the band, and its size is rough", "VASP supplied the band edges' small steps from the k-mesh to the true extrema, and the spin–orbit shift"], "caution": "Some of these results are doubtful; see the notes after them.", "electron_barrier_eV": 0.28, "hole_barrier_eV": 0.26, "hse06_band_gap_eV": 0.54, "interface_energy_J_per_m2": 0.7, "interface_energy_with_no_reservoir_J_per_m2": 1.26, "values_are": "means over the cells", "cells_without_a_result": 0, "barrier_standard_error_eV": 0.1, "barrier_standard_error_is": "from the 0.14 eV by which such a contact's cells usually scatter", "chemical_potentials_against_the_elements_eV": {"Ga": -0.23, "Sb": -0.23, "Ti": -0.45, "Al": -0.45}, "cells": [{"contact_face": "(001)", "contact_strains_percent": [2.9, 2.9], "area_angstrom2": 75.2, "formula": "Al27Ga32Sb32Ti39", "electron_barrier_eV": 0.37, "hole_barrier_eV": 0.17, "interface_energy_J_per_m2": 0.5, "rough_electron_barriers_at_the_semiconductors_upper_and_lower_faces_from_the_field_in_its_middle_eV": [0.3, 0.44], "depth_of_the_deepest_atom_whose_bonding_differs_from_the_bulks_angstrom": 4.5, "k_mesh": [4, 4, 1], "largest_force_eV_per_angstrom": 0.087, "relaxation_settled": true, "thickest_mixed_layer_angstrom": 0.7, "contact_atoms": 66, "contact_atoms_over_3.6_angstrom_from_the_semiconductors": 45, "structure_from_the_learned_potential": {"lattice_angstrom": [[8.672, 0.0, 0.0], [0.0, 8.672, 0.0], [-2.885, 0.74, 37.762]], "species": ["Al", "Al", "Al", "Al", "Al", "Al", "Al", "Al", "Al", "Ti", "Ti", "Ti", "Ti", "Ti", "Ti", "Ti", "Ti", "Ti", "Ga", "Ga", "Ga", "Ga", "Sb", "Sb", "Sb", "Sb", "Ti", "Ga", "Ga", "Ga", "Ga", "Sb", "Sb", "Sb", "Sb", "Ga", "Ga", "Ga", "Ga", "Sb", "Sb", "Sb", "Sb", "Ga", "Ga", "Ga", "Ga", "Sb", "Sb", "Sb", "Sb", "Ga", "Ga", "Ga", "Ga", "Sb", "Sb", "Sb", "Sb", "Ga", "Ga", "Ga", "Ga", "Sb", "Sb", "Sb", "Sb", "Ga", "Ga", "Ga", "Ga", "Sb", "Sb", "Sb", "Sb", "Ga", "Ti", "Ti", "Sb", "Sb", "Sb", "Ga", "Sb", "Ga", "Ga", "Ti", "Ti", "Ti", "Ti", "Ti", "Ti", "Ti", "Ti", "Ti", "Al", "Al", "Al", "Al", "Al", "Al", "Al", "Al", "Al", "Ti", "Ti", "Ti", "Ti", "Ti", "Ti", "Ti", "Ti", "Ti", "Al", "Al", "Al", "Al", "Al", "Al", "Al", "Al", "Al", "Ti", "Ti", "Ti", "Ti", "Ti", "Ti", "Ti", "Ti", "Ti"], "cartesian_positions_angstrom": [[8.84, 2.275, -14.609], [8.844, 8.041, -14.59], [8.839, 5.192, -14.594], [5.938, 2.284, -14.578], [3.076, 2.271, -14.577], [5.948, 8.066, -14.564], [3.069, 8.055, -14.565], [5.953, 5.183, -14.575], [3.075, 5.178, -14.571], [7.424, 0.845, -12.649], [1.578, 3.718, -12.676], [1.573, 0.822, -12.644], [7.426, 3.727, -12.654], [4.527, 6.621, -12.602], [4.5, 0.849, -12.549], [7.414, 6.625, -12.561], [4.52, 3.72, -12.58], [1.597, 6.582, -12.561], [8.804, 8.169, -10.793], [8.86, 4.998, -10.759], [6.077, 8.129, -10.569], [3.022, 5.139, -10.694], [2.812, 2.336, -10.576], [6.16, 2.281, -10.538], [5.946, 5.282, -10.417], [3.031, 7.953, -10.488], [8.816, 2.221, -10.068], [4.762, 8.54, -8.396], [0.905, 4.423, -8.391], [8.651, 8.596, -8.37], [3.437, 4.424, -8.232], [4.344, 6.474, -6.82], [4.324, 2.169, -7.0], [0.015, 6.456, -6.885], [0.001, 2.209, -6.983], [6.504, 2.168, -5.366], [6.504, 6.504, -5.366], [2.168, 2.168, -5.366], [2.168, 6.504, -5.366], [6.504, 4.336, -3.833], [6.504, 8.672, -3.833], [2.168, 4.336, -3.833], [2.168, 8.672, -3.833], [0.0, 0.0, -2.3], [0.0, 4.336, -2.3], [4.336, 0.0, -2.3], [4.336, 4.336, -2.3], [0.0, 2.168, -0.766], [0.0, 6.504, -0.766], [4.336, 2.168, -0.766], [4.336, 6.504, -0.766], [2.168, 6.504, 0.766], [2.168, 2.168, 0.766], [6.504, 6.504, 0.766], [6.504, 2.168, 0.766], [2.168, 8.672, 2.3], [2.168, 4.336, 2.3], [6.504, 8.672, 2.3], [6.504, 4.336, 2.3], [4.336, 4.336, 3.833], [4.336, 0.0, 3.833], [0.0, 4.336, 3.833], [0.0, 0.0, 3.833], [4.336, 6.504, 5.366], [4.336, 2.168, 5.366], [0.0, 6.504, 5.366], [0.0, 2.168, 5.366], [6.477, 2.072, 6.884], [6.46, 6.514, 6.955], [2.243, 2.164, 6.965], [2.193, 6.592, 6.895], [6.068, 4.238, 8.3], [2.234, 4.434, 8.357], [5.874, 0.007, 8.548], [2.957, 8.662, 8.577], [8.485, 4.095, 9.278], [3.158, 5.741, 10.829], [6.002, 3.165, 10.953], [0.141, 0.286, 11.075], [0.407, 5.916, 11.238], [3.194, 3.019, 11.315], [5.907, 0.371, 11.359], [5.809, 5.907, 11.355], [3.078, 8.555, 11.374], [8.658, 3.016, 11.499], [7.419, 7.397, 13.22], [1.616, 1.558, 13.247], [4.526, 1.557, 13.275], [4.477, 7.366, 13.272], [1.653, 7.348, 13.295], [7.352, 1.622, 13.289], [7.387, 4.482, 13.314], [1.672, 4.447, 13.318], [4.513, 4.449, 13.406], [0.17, 0.139, 15.251], [0.178, 5.931, 15.259], [5.962, 0.127, 15.259], [3.063, 0.132, 15.266], [0.182, 3.016, 15.272], [5.974, 5.95, 15.274], [3.056, 2.987, 15.288], [3.069, 5.925, 15.288], [5.963, 3.012, 15.294], [7.409, 4.474, 17.25], [7.404, 1.575, 17.255], [7.408, 7.365, 17.254], [4.516, 4.467, 17.243], [4.512, 1.569, 17.258], [4.517, 7.362, 17.258], [1.62, 4.466, 17.251], [1.618, 1.569, 17.256], [1.62, 7.359, 17.25], [0.181, 5.912, 19.227], [0.176, 3.024, 19.227], [0.179, 0.131, 19.228], [5.96, 5.909, 19.226], [5.959, 3.025, 19.228], [5.96, 0.134, 19.23], [3.068, 5.911, 19.226], [3.069, 3.025, 19.224], [3.066, 0.13, 19.227], [7.41, 4.467, 21.208], [7.41, 1.57, 21.206], [7.409, 7.355, 21.197], [4.509, 4.469, 21.206], [4.505, 1.573, 21.205], [4.51, 7.359, 21.195], [1.623, 4.466, 21.204], [1.622, 1.574, 21.2], [1.624, 7.359, 21.212]]}, "structure_relaxed_in_r2scan": {"lattice_angstrom": [[8.672, 0.0, 0.0], [0.0, 8.672, 0.0], [-2.905, 0.735, 37.684]], "species": ["Al", "Al", "Al", "Al", "Al", "Al", "Al", "Al", "Al", "Ti", "Ti", "Ti", "Ti", "Ti", "Ti", "Ti", "Ti", "Ti", "Ga", "Ga", "Ga", "Ga", "Sb", "Sb", "Sb", "Sb", "Ti", "Ga", "Ga", "Ga", "Ga", "Sb", "Sb", "Sb", "Sb", "Ga", "Ga", "Ga", "Ga", "Sb", "Sb", "Sb", "Sb", "Ga", "Ga", "Ga", "Ga", "Sb", "Sb", "Sb", "Sb", "Ga", "Ga", "Ga", "Ga", "Sb", "Sb", "Sb", "Sb", "Ga", "Ga", "Ga", "Ga", "Sb", "Sb", "Sb", "Sb", "Ga", "Ga", "Ga", "Ga", "Sb", "Sb", "Sb", "Sb", "Ga", "Ti", "Ti", "Sb", "Sb", "Sb", "Ga", "Sb", "Ga", "Ga", "Ti", "Ti", "Ti", "Ti", "Ti", "Ti", "Ti", "Ti", "Ti", "Al", "Al", "Al", "Al", "Al", "Al", "Al", "Al", "Al", "Ti", "Ti", "Ti", "Ti", "Ti", "Ti", "Ti", "Ti", "Ti", "Al", "Al", "Al", "Al", "Al", "Al", "Al", "Al", "Al", "Ti", "Ti", "Ti", "Ti", "Ti", "Ti", "Ti", "Ti", "Ti"], "cartesian_positions_angstrom": [[8.859, 2.28, -14.594], [8.864, 8.045, -14.576], [8.863, 5.197, -14.581], [5.959, 2.291, -14.577], [3.096, 2.281, -14.576], [5.971, 8.075, -14.559], [3.08, 8.062, -14.554], [5.983, 5.181, -14.57], [3.094, 5.181, -14.57], [7.43, 0.852, -12.662], [1.622, 3.726, -12.686], [1.593, 0.836, -12.637], [7.456, 3.733, -12.644], [4.561, 6.63, -12.627], [4.516, 0.869, -12.568], [7.442, 6.632, -12.575], [4.555, 3.733, -12.62], [1.622, 6.58, -12.575], [8.813, 8.182, -10.789], [8.918, 4.985, -10.729], [6.085, 8.114, -10.601], [3.1, 5.153, -10.726], [2.847, 2.354, -10.584], [6.163, 2.265, -10.561], [5.982, 5.297, -10.442], [3.078, 7.945, -10.523], [8.836, 2.254, -10.102], [4.814, 8.536, -8.378], [0.845, 4.407, -8.334], [8.569, 8.59, -8.384], [3.345, 4.409, -8.242], [4.341, 6.445, -6.838], [4.33, 2.178, -6.998], [-0.003, 6.456, -6.873], [-0.014, 2.196, -6.982], [6.504, 2.168, -5.366], [6.504, 6.504, -5.366], [2.168, 2.168, -5.366], [2.168, 6.504, -5.366], [6.504, 4.336, -3.833], [6.504, 8.672, -3.833], [2.168, 4.336, -3.833], [2.168, 8.672, -3.833], [0.0, 0.0, -2.3], [0.0, 4.336, -2.3], [4.336, 0.0, -2.3], [4.336, 4.336, -2.3], [0.0, 2.168, -0.766], [0.0, 6.504, -0.766], [4.336, 2.168, -0.766], [4.336, 6.504, -0.766], [2.168, 6.504, 0.766], [2.168, 2.168, 0.766], [6.504, 6.504, 0.766], [6.504, 2.168, 0.766], [2.168, 8.672, 2.3], [2.168, 4.336, 2.3], [6.504, 8.672, 2.3], [6.504, 4.336, 2.3], [4.336, 4.336, 3.833], [4.336, 0.0, 3.833], [0.0, 4.336, 3.833], [0.0, 0.0, 3.833], [4.336, 6.504, 5.366], [4.336, 2.168, 5.366], [0.0, 6.504, 5.366], [0.0, 2.168, 5.366], [6.477, 2.1, 6.876], [6.459, 6.518, 6.97], [2.24, 2.176, 6.975], [2.193, 6.581, 6.879], [6.036, 4.245, 8.334], [2.229, 4.447, 8.378], [5.854, 0.035, 8.537], [2.935, 8.657, 8.545], [8.475, 4.048, 9.299], [3.166, 5.626, 10.928], [5.978, 3.241, 11.034], [0.135, 0.281, 11.152], [0.429, 5.924, 11.303], [3.176, 2.923, 11.328], [5.909, 0.379, 11.376], [5.829, 5.99, 11.356], [3.062, 8.506, 11.364], [8.653, 3.007, 11.537], [7.424, 7.394, 13.29], [1.609, 1.542, 13.308], [4.513, 1.545, 13.317], [4.487, 7.374, 13.331], [1.654, 7.351, 13.35], [7.354, 1.617, 13.342], [7.387, 4.514, 13.347], [1.683, 4.412, 13.348], [4.517, 4.451, 13.379], [0.169, 0.132, 15.282], [0.182, 5.918, 15.286], [5.958, 0.129, 15.289], [3.066, 0.129, 15.296], [0.181, 3.023, 15.288], [5.969, 5.94, 15.302], [3.065, 2.988, 15.31], [3.073, 5.906, 15.295], [5.954, 3.028, 15.297], [7.413, 4.47, 17.257], [7.404, 1.579, 17.254], [7.405, 7.366, 17.24], [4.515, 4.467, 17.258], [4.512, 1.566, 17.261], [4.514, 7.362, 17.253], [1.62, 4.464, 17.254], [1.618, 1.566, 17.244], [1.622, 7.355, 17.251], [0.184, 5.918, 19.206], [0.174, 3.019, 19.207], [0.18, 0.127, 19.206], [5.963, 5.912, 19.204], [5.962, 3.02, 19.209], [5.962, 0.134, 19.207], [3.062, 5.917, 19.205], [3.069, 3.019, 19.205], [3.061, 0.126, 19.206], [7.411, 4.47, 21.158], [7.411, 1.566, 21.158], [7.408, 7.359, 21.16], [4.512, 4.471, 21.148], [4.503, 1.573, 21.162], [4.513, 7.36, 21.157], [1.624, 4.465, 21.161], [1.62, 1.572, 21.168], [1.624, 7.361, 21.165]]}}, {"contact_face": "(001)", "contact_strains_percent": [-2.4, -2.4], "area_angstrom2": 37.6, "formula": "Al15Ga17Sb18Ti20", "electron_barrier_eV": 0.19, "hole_barrier_eV": 0.35, "interface_energy_J_per_m2": 0.91, "rough_electron_barriers_at_the_semiconductors_upper_and_lower_faces_from_the_field_in_its_middle_eV": [0.12, 0.26], "k_mesh": [4, 4, 1], "largest_force_eV_per_angstrom": 0.084, "relaxation_settled": true, "thickest_mixed_layer_angstrom": 1.8, "contact_atoms": 35, "contact_atoms_over_3.6_angstrom_from_the_semiconductors": 25, "structure_from_the_learned_potential": {"lattice_angstrom": [[4.336, 4.336, 0.0], [-4.336, 4.336, 0.0], [-2.315, 0.566, 40.55]], "species": ["Al", "Al", "Al", "Al", "Al", "Ti", "Ti", "Ti", "Ti", "Sb", "Sb", "Ga", "Ga", "Ti", "Sb", "Sb", "Ga", "Ga", "Sb", "Sb", "Ga", "Ga", "Sb", "Sb", "Ga", "Ga", "Sb", "Sb", "Ga", "Ga", "Sb", "Sb", "Ga", "Ga", "Sb", "Sb", "Ga", "Ga", "Sb", "Sb", "Ga", "Sb", "Sb", "Ga", "Ga", "Ti", "Ti", "Ti", "Ti", "Ti", "Al", "Al", "Al", "Al", "Al", "Ti", "Ti", "Ti", "Ti", "Ti", "Al", "Al", "Al", "Al", "Al", "Ti", "Ti", "Ti", "Ti", "Ti"], "cartesian_positions_angstrom": [[2.736, 5.047, -16.828], [-0.724, 3.34, -16.819], [1.899, 2.48, -16.819], [-3.308, 4.185, -16.814], [0.153, 5.939, -16.787], [-1.684, 5.136, -14.771], [-2.305, 2.36, -14.746], [-0.681, 7.842, -14.72], [0.947, 4.049, -14.717], [0.21, 1.651, -13.639], [0.158, 6.027, -12.722], [2.48, 4.706, -12.555], [-2.146, 3.778, -12.551], [2.108, 2.24, -11.839], [-2.236, 4.563, -9.977], [2.186, 4.118, -9.92], [-0.043, 4.354, -8.493], [-0.009, 8.657, -8.408], [-0.003, 2.187, -6.917], [0.005, 6.487, -6.894], [-2.168, 2.168, -5.366], [2.168, 2.168, -5.366], [-2.168, 4.336, -3.833], [2.168, 4.336, -3.833], [0.0, 0.0, -2.3], [0.0, 4.336, -2.3], [0.0, 2.168, -0.766], [0.0, 6.504, -0.766], [-2.168, 2.168, 0.766], [2.168, 2.168, 0.766], [-2.168, 4.336, 2.3], [2.168, 4.336, 2.3], [0.0, 0.0, 3.833], [0.0, 4.336, 3.833], [0.0, 2.168, 5.366], [0.0, 6.504, 5.366], [-2.168, 2.169, 6.929], [2.168, 2.168, 6.912], [2.523, 4.326, 8.455], [-2.514, 4.345, 8.459], [0.004, 4.337, 9.032], [0.242, 5.916, 11.174], [-0.243, 2.757, 11.177], [2.957, 4.535, 11.242], [-2.953, 4.132, 11.245], [-2.167, 2.166, 13.252], [1.294, 3.901, 13.292], [-1.289, 4.767, 13.294], [-0.461, 7.398, 13.322], [0.463, 1.269, 13.323], [2.17, 2.165, 15.371], [-0.434, 3.03, 15.369], [0.438, 5.636, 15.369], [3.029, 4.776, 15.37], [-3.025, 3.891, 15.37], [1.304, 3.899, 17.459], [0.437, 1.297, 17.454], [-0.43, 7.366, 17.454], [-1.297, 4.765, 17.459], [2.171, 6.5, 17.463], [3.043, 4.76, 19.553], [2.171, 2.163, 19.558], [-3.036, 3.902, 19.553], [0.433, 5.63, 19.552], [-0.426, 3.032, 19.553], [1.325, 3.917, 21.656], [0.42, 1.315, 21.665], [-0.412, 7.345, 21.661], [-1.316, 4.743, 21.655], [2.173, 6.499, 21.626]]}, "structure_relaxed_in_r2scan": {"lattice_angstrom": [[4.336, 4.336, 0.0], [-4.336, 4.336, 0.0], [-2.294, 0.571, 40.421]], "species": ["Al", "Al", "Al", "Al", "Al", "Ti", "Ti", "Ti", "Ti", "Sb", "Sb", "Ga", "Ga", "Ti", "Sb", "Sb", "Ga", "Ga", "Sb", "Sb", "Ga", "Ga", "Sb", "Sb", "Ga", "Ga", "Sb", "Sb", "Ga", "Ga", "Sb", "Sb", "Ga", "Ga", "Sb", "Sb", "Ga", "Ga", "Sb", "Sb", "Ga", "Sb", "Sb", "Ga", "Ga", "Ti", "Ti", "Ti", "Ti", "Ti", "Al", "Al", "Al", "Al", "Al", "Ti", "Ti", "Ti", "Ti", "Ti", "Al", "Al", "Al", "Al", "Al", "Ti", "Ti", "Ti", "Ti", "Ti"], "cartesian_positions_angstrom": [[2.719, 5.042, -16.782], [-0.751, 3.33, -16.769], [1.87, 2.479, -16.766], [-3.337, 4.185, -16.758], [0.129, 5.935, -16.718], [-1.697, 5.111, -14.738], [-2.337, 2.365, -14.72], [-0.704, 7.858, -14.651], [0.946, 4.052, -14.686], [0.212, 1.66, -13.631], [0.135, 6.018, -12.678], [2.466, 4.725, -12.521], [-2.071, 3.71, -12.484], [2.091, 2.251, -11.782], [-2.202, 4.516, -9.969], [2.199, 4.182, -9.894], [-0.028, 4.358, -8.466], [0.017, 8.656, -8.402], [0.003, 2.185, -6.909], [0.001, 6.494, -6.882], [-2.168, 2.168, -5.366], [2.168, 2.168, -5.366], [-2.168, 4.336, -3.833], [2.168, 4.336, -3.833], [0.0, 0.0, -2.3], [0.0, 4.336, -2.3], [0.0, 2.168, -0.766], [0.0, 6.504, -0.766], [-2.168, 2.168, 0.766], [2.168, 2.168, 0.766], [-2.168, 4.336, 2.3], [2.168, 4.336, 2.3], [0.0, 0.0, 3.833], [0.0, 4.336, 3.833], [0.0, 2.168, 5.366], [0.0, 6.504, 5.366], [-2.168, 2.166, 6.912], [2.168, 2.166, 6.892], [2.505, 4.326, 8.449], [-2.501, 4.343, 8.452], [0.003, 4.332, 9.058], [0.136, 5.972, 11.176], [-0.135, 2.693, 11.18], [2.881, 4.523, 11.233], [-2.884, 4.148, 11.234], [-2.17, 2.167, 13.227], [1.288, 3.928, 13.395], [-1.291, 4.739, 13.392], [-0.465, 7.394, 13.391], [0.458, 1.271, 13.402], [2.168, 2.165, 15.39], [-0.46, 3.021, 15.392], [0.454, 5.649, 15.392], [3.024, 4.791, 15.392], [-3.03, 3.871, 15.391], [1.303, 3.904, 17.435], [0.426, 1.303, 17.422], [-0.429, 7.36, 17.439], [-1.31, 4.763, 17.437], [2.167, 6.5, 17.519], [3.047, 4.749, 19.521], [2.162, 2.164, 19.528], [-3.046, 3.92, 19.521], [0.414, 5.628, 19.521], [-0.419, 3.033, 19.522], [1.311, 3.922, 21.593], [0.41, 1.317, 21.635], [-0.415, 7.349, 21.605], [-1.32, 4.744, 21.599], [2.167, 6.498, 21.512]]}}], "notes_on_the_results": {"notes": ["at electron barriers under 0.20 eV the Fermi level is inside r²SCAN's own conduction band, whose electrons may hold the barrier up", "in 1 of its 2 cells the two crystals have mixed, so the interface isn't abrupt: the barrier there is that of the mixed layer found, and not of the contact's own crystal and face, and the interface energy includes the heat of that reaction, as far as this thin cell and short search let it go", "the search could add or remove atoms at the chemical potentials given, as if from a reservoir, and the interface energy includes what that gained; had the two crystals been their only source, with pure elements left over, the same cells would give 1.26 J/m², or less if those elements reacted in turn", "the calculated gap is 0.2 to 0.4 eV narrower than the measured one"]}, "run_times": ["structure search with the learned potential PET-MAD, 2 runs (70 to 130 atoms): 274 to 1,201 s each on 16 vCPUs (AMD EPYC, Intel Xeon).", "r²SCAN relaxation in our DFT code, 2 runs (70 to 130 atoms): 73 to 116 s each on 16 vCPUs (AMD EPYC).", "r²SCAN single point in our DFT code (130 atoms): 694 s on 16 vCPUs (AMD EPYC).", "r²SCAN single point in our DFT code (70 atoms): 65 s on 16 vCPUs (AMD EPYC)."]}